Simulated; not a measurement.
{"film": "amorphous InGaZnO₄ (cooled at 270 K/ps)", "defect": "one added H", "method": "Plane-wave PAW DFT in VASP 6.6.1, with the potentials In_d, Ga_d_GW, Zn, O and H, at 450 eV, in a periodic amorphous cell of about 72 metal atoms, made self-consistent at the one k-point (¼, ¼, ¼). Each run begins with a rough one in PBEsol, which in a charged cell gives a BRMIX warning, as it starts from neutral atoms. Every run is a single point at a structure that r²SCAN relaxed in our DFT code, in a cell that a learned potential had quenched. A defect's structure is a minimum from a search about one site. It needn't be the lowest there, nor its charge the stable one. The cell has one defect for about 100 O, and a uniform background cancels any charge. Its O are matched to the perfect film's by the least movement, which also names any vacant site, and a distance from the defect is from the nearest of that site and its H. r²SCAN and LAK are meta-GGAs, and HSE06 is a screened hybrid. A shift is a core electron's binding energy, as XPS sees it, less its element's mean in the perfect cell. An initial-state shift has no hole, and is that of the depth of r²SCAN's 1s level, for the metals too. A shift with the hole comes from the cost in total energy of taking an electron from one atom's O 1s, In 3d, Ga 2p or Zn 2p shell and out of the cell, while the valence electrons relax, without spin, and the atoms and the other core electrons are held. That cost less the 1s level's depth is set against its mean over eight O, or two atoms of that metal, drawn at random from the perfect cell, and the difference is added to the initial-state shift. A defect's cell is aligned with the perfect one on the levels of the half of the atoms that lie furthest from the defect. The atoms described are any hydroxyl's O, the nearest metal to any H on metal and, where electrons are trapped, the nearby metal or pair of metals whose spheres gain most s electrons in r²SCAN. Beside an H, those must also match the metals that hold the electrons in our DFT code. If that leaves no O or no metal, the most changed one is added, which is that within 4 Å whose 1s level the defect moves most, up or down. In, Ga and Zn count as bonded to O within 2.65, 2.35 and 2.5 Å, and to H within 2.45, 2.2 and 2.25, and H to O within 1.3.", "film's_making": "The film is modelled by 8 cubic, periodic and stoichiometric cells of 168 atoms, with no surface and no hydrogen of their own. A learned potential cooled each from a melt, at 270 K/ps from 1,900 to 700 K, at no pressure. r²SCAN relaxed the cells to zero pressure, though a cube keeps a shear stress of about 1 GPa, and aged them: it put a vacancy (neutral, and +2) or a proton at each O, or a hydride beside each metal atom, relaxed, undid that and relaxed again, and kept any form that was over 0.04 eV lower with no O–O or metal–metal bond. A wider search can still find lower ones. A sputtered or ALD film isn't made so, and its structure may differ.", "known_errors": "An initial-state shift can have the wrong sign beside a defect: in our first 450 or so defects, r²SCAN's hole added 0.4 to 1.0 eV at a hydroxyl, and took 0.3 to 1.0 eV from a metal with trapped electrons, 0.2 ± 0.1 from a hydride's metal and 0.1 ± 0.2 from an O beside a vacancy. Beside a charged defect that was alone, with no free carriers, the shifts would be roughly 0.2 eV higher for each positive charge and lower for each negative one, which can be 100% of them, and that isn't added. The few drawn atoms leave the zero of the shifts with a hole unsure by about 0.04 eV, or 8% of a shift of 0.5 eV. In five defects' cells, a cutoff of 600 eV or four k-points moved r²SCAN's shifts by at most 0.01 eV, or 2% of their mean size. Between gases, such shifts were within about 5% of those of PySCF with all electrons, though each metal had only two or three gases. No larger cell was tried, and no second code has repeated a film.", "lab_check": "Against hydroxyls' measured O 1s shifts in eight crystalline hydroxides and oxyhydroxides, r²SCAN's were 14% (0.16 eV) off on average, mostly too small, which passes our bar of 25%. LAK's and HSE06's were 12% off. In amorphous InGaZnO₄, ZnGa₂O₄ and ZnAl₂O₄, seven separations of O 1s from a metal's line, less the same in that metal's own oxide, were 92% (0.23 eV) off in r²SCAN, which misses that bar, though the sources themselves scatter by 0.1 to 0.3 eV. The shifts of metal–metal bonds in GaSe and InSe had the right sign and were 33% too small, but are too few for a test. No shift at a vacancy or a hydride was checked.", "series": "XPS shifts: added H atoms in amorphous InGaZnO₄ (cooled at 270 K/ps)", "cell": {"name": "cell 7, site 137", "atoms_with_no_defect": "In24 Ga24 Zn24 O96", "side_Å": 12.9, "film's_density_g/cm³": 5.75}, "charge": "−1", "hydrogen_is": "a hydroxyl", "atoms_within_4_Å_of_the_defect_or_described_below,_by_their_numbers_in_this_cell,_xyz_in_Å": "H 168: 0.00 0.00 0.00; O 102: -0.76 -0.55 0.31; O 84: 1.08 0.99 -1.09; Zn 67: -1.99 0.95 -0.03; Zn 65: -0.08 -0.37 -2.25; O 123: 1.59 -0.49 1.57; In 18: 1.06 -2.28 0.26; In 5: 1.97 1.54 0.84; In 4: -0.43 -0.71 2.57; O 151: -1.77 0.81 -2.00; O 137: 1.38 -1.64 -1.82; O 121: -1.15 2.83 0.29; O 127: -1.71 1.03 2.46; Zn 57: 0.28 3.04 -0.94; O 90: 0.08 -2.77 2.13; In 15: 3.20 -0.51 -1.34; In 21: -1.59 -3.15 -0.95; O 138: -1.65 -1.79 -2.75; O 111: 1.40 2.52 2.57; Zn 53: 1.66 1.89 -2.94; O 81: 3.30 -2.03 0.19; O 125: 3.77 1.02 -0.05; In 7: -0.70 2.96 2.47; O 75: 1.98 3.47 -0.11", "about_this_form": ["A wider search in r²SCAN has since found a lower form at this site and charge.", "Its H is bonded as at charge +1, and metals nearby trap the two further electrons. Except in Ga-rich films with no In, such forms nearly always lie over their site's form at +1 in HSE06, even with the Fermi level at the conduction edge.", "The film doesn't go back once this defect is undone, so its changes include a lasting rearrangement."], "atoms": [{"line": "O 1s of atom 102", "is": "a hydroxyl's O", "neighbours_(and_how_many_O_each_metal_has)": "Zn at 1.97 Å (4 O), In at 2.29 Å (6 O), In at 2.50 Å (6 O); H at 0.987 Å", "from_the_defect_Å": 0.99, "in_the_perfect_film": "Zn at 2.14 Å (5 O), In at 2.26 Å (6 O), Zn at 2.29 Å (6 O), In at 2.31 Å (5 O), In at 2.36 Å (6 O)", "moved_from_there_Å": 0.52, "initial-state_shift_in_r²SCAN_eV": 0.71, "of_which_the_change_from_the_perfect_film_eV": 0.97, "shift_with_the_hole_eV": {"r²SCAN": 1.08, "LAK": 1.22, "HSE06": 1.08}}, {"line": "In 3d of atom 21", "is": "a metal with a share of the trapped electrons", "neighbours": "O at 2.10, 2.24 and 2.25 Å; nearest metal Zn at 3.02 Å", "from_the_defect_Å": 3.65, "in_the_perfect_film": "O at 2.02, 2.05, 2.12, 2.28 and 2.31 Å; nearest metal In at 3.16 Å", "moved_from_there_Å": 0.36, "s_electrons_gained_in_r²SCAN": 0.23, "initial-state_shift_in_r²SCAN_eV": 0.25, "of_which_the_change_from_the_perfect_film_eV": 0.2, "shift_with_the_hole_eV": {"r²SCAN": -0.34, "LAK": -0.33, "HSE06": -0.41}}], "other_atoms_within_4_Å": {"columns": "the atom (and its neighbours), its distance from the defect in Å, its initial-state shift in r²SCAN, and the change in that from the perfect film, in eV", "rows": ["O 84 (In2Zn3, was InZn3) 1.83 -0.38 -0.09", "Zn 67 (4 O, was 5 O) 2.21 0.14 0.20", "Zn 65 (5 O, was 6 O) 2.28 0.03 0.20", "O 123 (In4) 2.29 -0.15 -0.29", "In 18 (6 O) 2.52 0.34 0.42", "In 5 (5 O, was 4 O) 2.63 -0.16 -0.29", "In 4 (6 O) 2.71 -0.26 -0.16", "O 151 (InZn3) 2.79 -0.01 0.04", "O 137 (In2Zn2) 2.81 0.19 0.08", "O 121 (In2Zn2) 3.07 0.29 0.27", "O 127 (In3Zn, was In3Zn2) 3.17 -0.26 -0.18", "Zn 57 (4 O) 3.19 0.12 0.11", "O 90 (In2GaZn) 3.50 0.05 0.16", "In 15 (6 O, was 5 O) 3.51 0.06 -0.23", "O 138 (In2GaZn) 3.67 0.64 0.01", "O 111 (In3, was In3Zn) 3.86 -0.32 -0.54", "Zn 53 (5 O) 3.87 0.14 0.12", "O 81 (In3Zn) 3.87 -0.04 -0.33", "O 125 (In2Ga) 3.90 0.07 -0.38", "In 7 (6 O) 3.92 -0.12 -0.10", "O 75 (InGaZn2) 4.00 -0.51 -0.76"]}, "initial-state_shifts_in_r²SCAN_of_the_cell's_95_O_other_than_a_hydroxyl's": {"mean_change_from_the_perfect_film_of_the_12_within_4_Å_eV": -0.17, "greatest_eV": {"here": 0.7, "at_the_same_sites_in_the_perfect_film": 0.7}, "number_over_+0.8_eV": {"here": 0, "at_the_same_sites_in_the_perfect_film": 0}}, "rough_addition_to_the_shifts_beside_the_defect_if_it_were_alone,_with_no_background_or_free_carriers,_as_a_point_charge_in_the_film's_calculated_static_permittivity_eV": -0.21, "mean_seconds_for_one_hole_on_16_vCPUs,_with_the_last_two_starting_from_r²SCAN's_orbitals": {"the start in PBEsol": 270, "r²SCAN": 468, "LAK": 537, "HSE06": 2410}, "run_times": ["r²SCAN ground state, with core levels and field gradients, in VASP, 2 runs (168 to 169 atoms): 680 to 688 s each on 16 vCPUs (AMD EPYC).", "single points with a core hole in r²SCAN, then LAK, then HSE06, in VASP, 2 runs (169 atoms): 2,687 to 4,684 s each on 16 vCPUs (AMD EPYC, Intel Xeon).", "LAK ground state, with core levels and field gradients, in VASP (169 atoms): 680 s on 16 vCPUs (Intel Xeon).", "HSE06 ground state, with core levels and field gradients, in VASP (169 atoms): 3,052 s on 16 vCPUs (Intel Xeon)."]}